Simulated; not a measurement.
{"formula": "YAg6Al4", "space_group": "P-6m2", "property": "Bader charges", "method": {"name": "r²SCAN, with Bader's analysis of the density", "program": "our DFT code", "known_error": "In our tests on over 100 crystals, our DFT code's and VASP's mean charges of an element differed by 0.01 e in the median, and by about 0.3 e at most, in perchlorates, where our DFT code's match a calculation with all the electrons."}, "notes": ["Sites are numbered by element in the order of the structure's list, and are given only where an element's atoms differ by 0.05 e or more.", "A Bader charge is not an oxidation state: in a salt it's usually smaller, and in an alloy it also counts how the atoms share the space.", "Our own script averages the atoms' charges, and gives any maximum of the density on a bond between two like atoms of a non-metal or metalloid to those atoms.", "Electrons between the atoms, as in an electride, count as an atom's unless the density has a maximum there."], "values": {"mean_charges_e": {"Y": 1.69, "Ag": -1.02, "Al": 1.1}, "charges_of_unlike_sites_e": {"Ag1": -0.94, "Ag2": -1.1, "Al1": 1.36, "Al2": 1.02}, "mean_basin_volumes_Å3": {"Y": 17.7, "Ag": 22.7, "Al": 11.4}}, "structure": {"cell": {"a": 7.375, "c": 4.236}, "sites": [["Y", "1a", 0, 0, 0], ["Ag", "3j", 0.5353, 0.4647, 0], ["Ag", "3k", 0.2017, 0.7983, 0.5], ["Al", "1c", "1/3", "2/3", 0], ["Al", "3k", 0.8011, 0.1989, 0.5]], "relaxed_in": "r²SCAN", "starting_structure": "a calculated one from the Alexandria database"}, "ground_state": {"method": "r²SCAN", "program": "our DFT code", "energy_above_hull_meV_per_atom": 69, "magnetic_order": "none"}, "run_times": {"this_property": ["Our DFT code, r²SCAN single point with Bader charges (11 atoms, 588 k-points): 36 s on 4 vCPUs (AMD EPYC)."]}}